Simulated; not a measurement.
{"step": "H in the O vacancy → the vacancy + H on a nearby anion, in a cell of charge +1", "site": "a vacancy of O", "place": "0.7 Å into the amorphous SiO₂ from interface 1, the Ga face, (0001), of GaN under SiO₂", "stack": "SiO₂ on the polar faces of GaN", "series": ["the reactions of one O vacancy (at O153, a vacancy of O) in a stack of SiO₂ on the polar faces of GaN, by the reagent", "the step H in the O vacancy → the vacancy + H on a nearby anion, in a cell of charge +1, at the O vacancy of amorphous SiO₂ in a stack of SiO₂ on the polar faces of GaN, by its depth at interface 1, the Ga face, (0001), of GaN under SiO₂"], "model": "The clean cell has 266 atoms and is 11.5 × 11.5 Å in the plane. It repeats 12 Å of GaN and 13 Å of amorphous SiO₂, with no vacuum. In the plane the GaN has r²SCAN's lattice constant (a = 3.184 Å). The film is one small, fully bonded network of about 2.3 g/cm³, which stands in for the glass. Interface 1 has 12 Ga–O bonds to the film. Interface 2 has seven N–Si and four N–Ga bonds to the film, with four Ga atoms in the film beside it. Both faces' bonding was chosen by counting electrons, to fill every bond and to offset the crystal's polarisation. The cell has one threefold Ga atom and three threefold O atoms. The cell is one of 48 networks that were annealed by switching bonds under a model of springs, with six H atoms on chosen sorts of site. The learned potential PET-MAD relaxed the lowest, and r²SCAN chose among eight for a low energy, a clean gap, a small field in the channel and a usual density. The cell was aged until 47 anneals and pushes with PET-MAD proposed nothing that r²SCAN put 0.01 eV lower. r²SCAN then relaxed its atoms and its period. A real interface has many local structures, and this is only one.", "method": "Plane-wave PAW DFT in our DFT code, with waves that fade out about a cutoff of 510 eV and end at 561, the one k-point (¼, ¼, ¼) and 0.01 eV of Gaussian smearing. A model of springs sketched routes for this step, with its possible partners and the sides from which they meet. A learned potential followed those, and proposed 4 routes. The meta-GGA r²SCAN took a single point at each one's top, and relaxed the ends of each, with all atoms free in a fixed lattice. It ran a climbing-image nudged elastic band of five inner images on 1 of them. The screened hybrid HSE06 then relaxed that route's ends and band again. The values in the double range-separated hybrid HISS are single points on HSE06's structures. A charge's periodic images are removed by this study's own solution of Komsa and Pasquarello's model for layered dielectrics. A band edge is the bulk's in the same functional, lined up by the potential in its layer. Every functional's start, top and end were solved with a search for lower electronic states. This is one step at one site of one model, and another mechanism can be lower. The energies have no vibrations, tunnelling or temperature.", "known_errors": "Against 10 measured activation energies of H₂'s reaction with dangling bonds and of the H's loss, with zero-point terms, HSE06 was 0.35 eV off on average (16% of their size). That missed our marks, but beat predicting no change between like cases. The others' mean misses were: HISS 0.36 eV (17%), r²SCAN 0.39 eV (18%). At the Si and Ge of a channel, its barriers counted from H₂ in the gas were on average 0.33 eV too low (21%), and its energies to free an H atom 0.48 eV too high (18%). Some of the measured barriers count from H₂ dissolved in the oxide, which could move that first error by 0.1 eV (6%) either way. Those are all in Si, SiGe, SiC or SiO₂, and no other material's, passivant's or step's energy was checked. In 162 cases drawn at random, a wider search from another seed found a top over 0.1 eV lower in r²SCAN for 11, by up to 1.05 eV (65% of its barrier). In 124 cases, VASP's r²SCAN barrier on the same structures differed by 0.01 eV on average (0.9%).", "conventions": "The reaction energy is the end's less the start's. Each is this route's own local minimum, with the reactants or the products side by side, and their lowest form can lie well under it. Atoms keep their numbers in the clean stack, but for added ones and the site's own H, which follow those, and z runs across the layers. Each near atom is given in one periodic image, so a bond may cross the cell's edge. An IAO charge is an atom's charge in our DFT code's intrinsic atomic orbitals. This thin cell's gap is wider than the bulk's, so it can hold a carrier on atoms that it would leave in a thick layer.", "bonds_in_HSE06": {"broken": ["Ga150–H267", "Si185–H267"], "formed": ["Ga150–Si185", "O243–H267"]}, "barrier_eV": {"HSE06": 2.27, "HISS": 2.5, "r²SCAN": 2.25}, "reverse_barrier_eV": {"HSE06": 1.69, "HISS": 1.82, "r²SCAN": 1.58}, "reaction_energy_eV": {"HSE06": 0.58, "HISS": 0.67, "r²SCAN": 0.67}, "agreement_of_the_functionals": {"spread_of_the_barrier": "0.25 eV, or 11% of HSE06's barrier", "all_give_the_reaction_energy_one_sign": true}, "paths": {"HSE06": {"distance_along_it_angstrom": [0.0, 0.71, 1.52, 2.43, 3.37, 4.31, 5.18], "uncorrected_energy_eV": [0.0, 0.33, 2.23, 1.25, 1.02, 0.84, 0.53], "lengths_angstrom": {"Ga150–Si185": [3.08, 3.0, 2.74, 2.52, 2.49, 2.48, 2.5], "Ga150–H267": [1.85, 1.72, 2.09, 2.92, 3.58, 4.11, 4.36], "Si185–H267": [1.6, 1.67, 1.71, 2.18, 2.25, 2.34, 2.45], "O243–H267": [2.39, 2.1, 1.25, 0.97, 0.98, 0.97, 1.01]}}, "r²SCAN": {"distance_along_it_angstrom": [0.0, 0.68, 1.53, 2.46, 3.54, 4.46, 5.33], "uncorrected_energy_eV": [0.0, 0.31, 2.22, 1.32, 1.1, 0.9, 0.62], "lengths_angstrom": {"Ga150–Si185": [3.08, 3.0, 2.72, 2.51, 2.48, 2.48, 2.5], "Ga150–H267": [1.83, 1.71, 2.1, 2.96, 3.63, 4.15, 4.36], "Si185–H267": [1.6, 1.67, 1.72, 2.2, 2.25, 2.36, 2.45], "O243–H267": [2.39, 2.11, 1.24, 0.98, 0.98, 0.98, 1.02]}}}, "hydrogen's_vibrations_in_r²SCAN": {"moving_atoms_with_all_others_held": ["H267"], "harmonic_modes_per_cm": {"start": [820, 1046, 1666], "top": ["1271i", 897, 1691], "end": [948, 1214, 2623]}, "zero_point_energy_to_add_eV": {"barrier": {"H": -0.059, "D": -0.041}, "reverse_barrier": {"H": -0.136, "D": -0.096}, "reaction_energy": {"H": 0.078, "D": 0.055}}}, "rates": {"about": "Estimates as (kT/h) exp(−barrier/kT), with any zero-point term above, and with no entropy or tunnelling. They are for atoms that already lie as at that end, so the supply of a reactant isn't in them. A barrier under 0.15 eV has none, nor has a path with no top between its ends, or an end that is held or that lies over a dip. The isotope ratio is from the harmonic partition functions of the modes above. An error of 0.1 eV is a factor of 18 at 125 °C, and of 6 at 400 °C.", "forward at 125 °C": {"log10_per_second": {"HSE06": -15.1, "HISS": -18.0, "r²SCAN": -14.8}, "spread_in_decades": 3.2, "rate_over_that_with_D_for_every_moving_H": 1.8}, "forward at 400 °C": {"log10_per_second": {"HSE06": -3.4, "HISS": -5.1, "r²SCAN": -3.3}, "spread_in_decades": 1.8, "rate_over_that_with_D_for_every_moving_H": 1.5}, "reverse at 125 °C": {"log10_per_second": {"HSE06": -6.8, "HISS": -8.4, "r²SCAN": -5.4}, "spread_in_decades": 3.0, "rate_over_that_with_D_for_every_moving_H": 3.2}, "reverse at 400 °C": {"log10_per_second": {"HSE06": 1.5, "HISS": 0.5, "r²SCAN": 2.3}, "spread_in_decades": 1.8, "rate_over_that_with_D_for_every_moving_H": 2.1}}, "electrons_in_HSE06": {"gap of GaN, eV": 3.21, "start": {"iao_charges": {"H267": -0.21, "Si185": 1.69, "Ga150": 0.86, "Ga136": 0.95, "O243": -0.9}, "localised orbitals over the valence edge of GaN": [{"eV": 3.97, "spin": "both", "filling": 0.0, "largest_shares": {"Ga136": 0.26, "H267": 0.07, "N121": 0.06, "N122": 0.05}}]}, "top": {"iao_charges": {"H267": 0.25, "Si185": 1.57, "Ga150": 0.53, "Ga136": 0.94, "O243": -0.81}, "localised orbitals over the valence edge of GaN": [{"eV": -0.27, "spin": "both", "filling": 1.0, "largest_shares": {"H267": 0.17, "O243": 0.15, "Ga150": 0.11, "Si185": 0.11}}, {"eV": 3.91, "spin": "both", "filling": 0.0, "largest_shares": {"Ga136": 0.21, "Si185": 0.07, "N129": 0.05, "Ga144": 0.05}}]}, "end": {"iao_charges": {"H267": 0.41, "Si185": 1.37, "Ga150": 0.54, "Ga136": 0.94, "O243": -0.76}, "localised orbitals over the valence edge of GaN": [{"eV": -0.23, "spin": "both", "filling": 1.0, "largest_shares": {"Si185": 0.24, "Ga150": 0.18, "O238": 0.11, "N129": 0.09}}, {"eV": 4.08, "spin": "both", "filling": 0.0, "largest_shares": {"Ga136": 0.26, "N121": 0.06, "N129": 0.05, "Ga144": 0.05}}]}}, "ends_in_HSE06": {"start": [{"atom": "H267", "bonds_angstrom": {"Si185": 1.601, "Ga150": 1.852}, "bond_angles_degrees": [126.0]}, {"atom": "Si185", "bonds_angstrom": {"O238": 1.581, "O243": 1.594, "H267": 1.601, "O228": 1.605}, "bond_angles_degrees": [96.8, 104.7, 107.3, 111.1, 116.7, 117.7]}, {"atom": "Ga150", "bonds_angstrom": {"H267": 1.852, "N134": 1.912, "N135": 1.919, "N129": 1.924}, "bond_angles_degrees": [90.0, 101.8, 109.7, 112.9, 116.7, 124.4]}, {"atom": "Ga136", "bonds_angstrom": {"N122": 1.872, "N129": 1.88, "N121": 1.892}, "bond_angles_degrees": [116.1, 117.2, 122.0]}, {"atom": "O243", "bonds_angstrom": {"Si185": 1.594, "Si204": 1.657}, "bond_angles_degrees": [134.2]}], "end": [{"atom": "H267", "bonds_angstrom": {"O243": 1.01}}, {"atom": "Si185", "bonds_angstrom": {"O238": 1.6, "O228": 1.637, "O243": 1.75, "Ga150": 2.504}, "bond_angles_degrees": [95.2, 104.5, 104.7, 106.3, 109.7, 134.9]}, {"atom": "Ga150", "bonds_angstrom": {"N135": 1.993, "N129": 2.002, "N134": 2.007, "Si185": 2.504}, "bond_angles_degrees": [88.0, 102.2, 103.6, 108.6, 112.7, 135.8]}, {"atom": "Ga136", "bonds_angstrom": {"N129": 1.87, "N122": 1.878, "N121": 1.899}, "bond_angles_degrees": [116.6, 117.6, 121.3]}, {"atom": "O243", "bonds_angstrom": {"H267": 1.01, "Si185": 1.75, "Si204": 1.763}, "bond_angles_degrees": [112.7, 122.6, 123.1]}]}, "near_atoms_in_HSE06_angstrom": {"start": {"H267": [0.85, 0.72, -0.55], "O243": [-0.91, 0.48, 1.05], "Si185": [-0.01, 1.65, 0.43], "Ga150": [0.39, 0.23, -2.28], "Si204": [-2.21, -0.39, 0.51], "O241": [-1.7, -1.73, -0.25], "O228": [1.02, 2.4, 1.4], "O238": [-0.74, 2.67, -0.53], "O261": [-3.03, 0.53, -0.52], "N134": [-1.38, -0.26, -2.82], "O235": [1.28, -0.8, 2.94], "N135": [1.69, -1.12, -2.67], "N129": [0.78, 2.01, -2.89], "O254": [-0.98, -2.2, 2.71], "O265": [-3.23, -0.56, 1.75], "Si207": [-0.19, -1.06, 3.57], "O154": [3.69, -0.9, -0.26], "O211": [-1.14, 0.23, 3.76], "Ga145": [-0.61, 3.26, -2.25], "Ga142": [3.49, -0.6, -2.03], "Ga136": [2.54, 2.57, -2.55], "Si189": [1.32, 3.93, 1.93], "N121": [3.9, 1.26, -2.65], "Si194": [-1.64, 1.08, 5.06]}, "top, those over 0.1 Å from the start": {"H267": [0.0, 0.0, 0.0], "O243": [-0.74, 0.33, 0.94], "Si185": [0.03, 1.69, 0.28], "Ga150": [0.39, 0.27, -2.03], "O228": [1.06, 2.38, 1.29], "O238": [-0.81, 2.76, -0.51], "O261": [-2.95, 0.63, -0.49]}, "end, those over 0.1 Å from the start": {"H267": [-1.01, 0.67, 2.15], "O243": [-0.96, 0.58, 1.14], "Si185": [0.07, 1.6, 0.16], "Ga150": [0.38, 0.31, -1.97], "O228": [1.07, 2.32, 1.22], "O238": [-0.8, 2.76, -0.51], "O235": [1.34, -0.89, 2.92], "Si207": [-0.12, -1.16, 3.56], "O211": [-1.02, 0.21, 3.65], "Si189": [1.33, 3.84, 1.82]}}, "run_times": ["r²SCAN relaxation in our DFT code (266 atoms): 59 s on 16 vCPUs (AMD EPYC).", "r²SCAN single point with a search for lower states in our DFT code, 4 runs (266 atoms): 148 to 510 s each on 16 vCPUs (AMD EPYC, Intel Xeon).", "sketches of the reaction's routes from a model of springs: 5 s on 2 vCPUs (AMD EPYC).", "searches for saddles and their ends with a learned potential, and not DFT (266 atoms): 42 s on one shared H100.", "r²SCAN single point in our DFT code, 4 runs (266 atoms): 49 to 173 s each on 16 vCPUs (AMD EPYC, Intel Xeon).", "r²SCAN relaxation of a reaction's end in our DFT code, 8 runs (266 atoms): 83 to 283 s each on 16 vCPUs (AMD EPYC, Intel Xeon).", "r²SCAN elastic band in our DFT code (266 atoms): 1,179 s on 16 vCPUs (Intel Xeon).", "HSE06 relaxation in our DFT code (266 atoms): 371 s on 16 vCPUs (AMD EPYC).", "HSE06 single point with a search for lower states in our DFT code, 4 runs (266 atoms): 35 to 41 s each on one H200.", "HSE06 relaxation of a reaction's end in our DFT code, 2 runs (266 atoms): 15 s each on one H200.", "HSE06 elastic band in our DFT code (266 atoms): 92 s on one H200.", "HISS single point with a search for lower states in our DFT code, 4 runs (266 atoms): 51 to 93 s each on one H200.", "r²SCAN displacements of hydrogen in our DFT code, 3 runs (266 atoms): 354 to 383 s each on 16 vCPUs (Intel Xeon)."]}